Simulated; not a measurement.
{"formula": "Rb2MnCl6", "space_group": "Fm-3m", "property": "Bader charges", "method": {"name": "r²SCAN+U+rVV10 (U = 1.7 eV on Mn), with Bader's analysis of the density", "program": "our DFT code", "known_error": "In our tests on over 100 crystals, our DFT code's and VASP's mean charges of an element differed by 0.01 e in the median, and by about 0.3 e at most, in perchlorates, where our DFT code's match a calculation with all the electrons."}, "notes": ["A Bader charge is not an oxidation state: in a salt it's usually smaller, and in an alloy it also counts how the atoms share the space.", "Our own script averages the atoms' charges, and gives any maximum of the density on a bond between two like atoms of a non-metal or metalloid to those atoms.", "The remaining notes are on the crystal's structure and ground state.", "In our tests on five chlorides and bromides, the gap in r²SCAN with a U was up to 1.5 eV too narrow.", "r²SCAN+U+rVV10 can choose the wrong magnetic order, or give one to a crystal that really has none."], "values": {"mean_charges_e": {"Rb": 0.87, "Mn": 1.66, "Cl": -0.57}, "mean_basin_volumes_Å3": {"Rb": 25.9, "Mn": 8.3, "Cl": 28.7}}, "structure": {"cell": {"a": 9.758}, "sites": [["Rb", "8c", 0.25, 0.25, 0.25], ["Mn", "4a", 0, 0, 0], ["Cl", "24e", 0.235, 0, 0]], "relaxed_in": "r²SCAN+U+rVV10 (U = 1.7 eV on Mn)", "starting_structure": "a measured one from the Crystallography Open Database"}, "ground_state": {"method": "r²SCAN+U+rVV10", "program": "our DFT code", "energy_above_hull_meV_per_atom": 0, "magnetic_order": "antiferromagnetic"}, "run_times": {"this_property": ["Our DFT code, r²SCAN+U+rVV10 single point with Bader charges (18 atoms, 108 k-points, spin-polarised): 29 s on 16 vCPUs (AMD EPYC)."]}}